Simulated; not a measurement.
{"formula": "RbLiRe2O8", "space_group": "C2/m", "property": "effective masses", "method": {"name": "r²SCAN without spin–orbit coupling or phonons, as the bare bands' conductivity masses, averaged over each edge's carriers at 300 K", "program": "The DFT code and BoltzTraP2 26.3.1"}, "notes": ["A carrier's mass is the harmonic mean over directions.", "The distance to the next band is the least at one k-point, among the states within 0.1 eV of the edge.", "Spin–orbit coupling on its heavy atoms can change the masses markedly.", "Values are capped at 50 mₑ. A heavier mass is only rough, and the interpolation's noise can make it far too light.", "Coordinates of k are in the reciprocal axes of the conventional cell.", "The remaining notes are on the crystal's structure and ground state.", "The gap in r²SCAN is typically 20 to 30% too narrow, by our tests."], "caution": "Some of these results are doubtful; see the notes after them.", "values": {"electron_mass_mₑ": 5.2, "electron_masses_by_direction_mₑ": {"along b": 3.3, "at 2° from a": 4.6, "at 2° from the normal to the ab plane": 18}, "electron_density_of_states_mass_mₑ": 8.2, "effective_density_of_conduction_states_at_300_K_per_cm3": 5.9e+20, "conduction_bottom_at": "near k = (0.1, 0, −0.3)", "distance_to_the_next_conduction_band_eV": 0.0, "hole_mass_mₑ": 9.6, "hole_masses_by_direction_mₑ": {"along b": 3.4, "at 25° from [101]": "over 50", "at 2° from [10−1]": "over 50"}, "hole_density_of_states_mass_mₑ": 15, "effective_density_of_valence_states_at_300_K_per_cm3": 1.5e+21, "valence_top_at": "zone-boundary point k = (1, 0, −0.5)", "distance_to_the_next_valence_band_eV": 0.03}, "structure": {"cell": {"a": 11.44, "b": 5.557, "c": 7.331, "beta": 116.26}, "sites": [["Rb", "2a", 0, 0, 0], ["Li", "2d", 0, 0.5, 0.5], ["Re", "4i", 0.1947, 0, 0.6629], ["O", "4i", 0.1827, 0, 0.4196], ["O", "4i", 0.356, 0, 0.8392], ["O", "8j", 0.1157, 0.2495, 0.6975]], "relaxed_in": "r²SCAN", "starting_structure": "a calculated one from the Alexandria database"}, "ground_state": {"method": "r²SCAN", "program": "dft", "energy_above_hull_meV_per_atom": 48, "magnetic_order": "none"}, "notes_on_the_results": {"notes": ["The conduction band comes within 0.02 eV of its bottom at Γ too.", "The valence band comes within 0.02 eV of its top at Γ too.", "Holes, whose edge lies at the zone-boundary point k = (1, 0, −0.5): 3.44 mₑ along b, 61 at 25° from [101] and 220 at 2° from [10−1], with a harmonic mean of 9.62. Their band comes within 0.02 eV of that edge at Γ, where the gap counts as direct. Their density-of-states mass, with all bands and valleys, is 15.1 mₑ. At the edge's own wavevector, the next band lies 0.21 eV lower. Among the states within 0.1 eV of the edge, that vertical distance falls to about 0.03 eV."], "on_the_method": {"known_error": "We have no test on bands as narrow as its electrons' and holes', whose masses depend strongly on the functional, and whose real carriers often hop as small polarons."}}, "run_times": {"this_property": ["r²SCAN single point with band energies, 2 runs (12 atoms, 48 k-points): 8 s (bands at 1 k-point) and 21 s (bands at 72 k-points) on 4 vCPUs (Intel Xeon).", "r²SCAN single point with band energies, 4 runs (12 atoms, 48 k-points): from 8 s (bands at 257 k-points) to 20 s (bands at 297 k-points) on 16 vCPUs, summing to 46 s.", "BoltzTraP2, band interpolation and Boltzmann transport (12 atoms, 11 bands, 590 irreducible k-points): 12 s on 4 vCPUs (AMD EPYC).", "Together these used 15 vCPU-minutes."]}}